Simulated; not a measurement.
{"formula": "MgPtSn2", "space_group": "Cmcm", "property": "relaxed structure and formation energy", "method": {"name": "r²SCAN", "program": "our DFT code", "known_error": "On alloys and other crystals with few anions or none in our tests, it missed measured formation enthalpies by 0.05 eV per atom and volumes by 1.5% on average. Its competing phases and elements may have used any of our builds. Put on one zero, their energies agreed within 0.13 meV per atom in nine of ten, but about one magnetic run in fifty ended in another state."}, "notes": ["The values with spin–orbit coupling rest on a further run, with no atom moved. All the others leave it out. In our tests on six compounds, our DFT code and VASP differed by 0.01 eV per atom on average in the coupling's effect on the formation energy.", "The hull is built from a list of measured and predicted phases of these elements, in the same method. Most of those were relaxed by a learned potential and then loosely by DFT, which in a few left the potential's cell as it was.", "In our tests the cohesive energies of 22 transition metals missed by 0.4 eV per atom on average, and a compound carries its elements' errors in proportion.", "The states at the Fermi level are averaged over about 0.1 eV.", "The formation energy is relative to hcp Mg, fcc Pt and grey Sn.", "Our list of phases has no other structure of this formula, so none was compared.", "r²SCAN puts grey tin, the reference for Sn, about 0.1 eV per atom too far below white tin, the metal (against the real difference in Mehl et al., arXiv:2010.07168). So a metal's formation energy can be about 0.1 eV too high for each Sn atom, as our fit to measured intermetallics also finds, with a wide scatter. That changes its energy above the hull only where elemental Sn is a competing phase."], "caution": "Some of these results are doubtful; see the notes after them.", "values": {"formation_energy_eV_per_atom": -0.41, "energy_above_hull_meV_per_atom": 138, "cohesive_energy_eV_per_atom": 3.89, "band_gap_eV": 0.0, "states_at_fermi_level_per_eV_per_atom": 0.29, "unenhanced_sommerfeld_coefficient_mJ_per_K2_per_mol_of_atoms": 0.69, "density_g_per_cm3": 8.86, "volume_Å3_per_atom": 21.41, "magnetic_order": "none", "formation_energy_with_spin_orbit_eV_per_atom": -0.393, "band_gap_with_spin_orbit_eV": 0.0, "states_at_fermi_level_with_spin_orbit_per_eV_per_atom": 0.3, "dimensions_of_bonding": 3, "is_polar": false, "nearest_neighbours_Å": {"Pt–Sn": 2.78, "Mg–Pt": 2.87}, "neighbours": {"Mg": "3 Pt (1 at 2.87 and 2 at 2.97 Å) and 10 Sn (4 at 3.30, 2 at 3.33 and 4 at 3.40 Å)", "Pt": "6 Sn (4 at 2.78 and 2 at 2.83 Å) and 3 Mg (1 at 2.87 and 2 at 2.97 Å)", "Sn": "3 Pt (2 at 2.78 and 1 at 2.83 Å), 4 Sn (1 at 2.91, 2 at 3.11 and 1 at 3.35 Å) and 5 Mg (2 at 3.30, 1 at 3.33 and 2 at 3.40 Å)"}, "lowest_mixture_of_other_formulas": [{"formula": "MgPtSn", "space_group": "F-43m", "share_of_atoms": 0.75, "formation_energy_eV_per_atom": -0.731, "structure_is_from": "OQMD"}, {"formula": "Sn", "share_of_atoms": 0.25}], "energy_above_that_mixture_meV_per_atom": 138}, "structure": {"cell": {"a": 4.171, "b": 9.95, "c": 8.256}, "sites": [["Mg", "4c", 0, 0.0701, 0.25], ["Pt", "4c", 0, 0.7821, 0.25], ["Sn", "8f", 0, 0.3593, 0.0473]], "relaxed_in": "r²SCAN", "before_relaxation": {"source": "a guess, made by putting other elements into a known structure and scaling its cell", "space_group": "Cmcm", "cell": {"a": 4.048, "b": 11.749, "c": 7.042}, "sites": [["Mg", "4c", 0, 0.0564, 0.25], ["Pt", "4c", 0, 0.7848, 0.25], ["Sn", "8f", 0, 0.3379, 0.0496]]}}, "notes_on_the_results": {"notes": ["DFT reaches this structure both by itself and after a learned potential has taken the relaxation's first steps. No distortion of lower symmetry was looked for, except any that an order of spins or orbitals brings, so the crystal may be unstable against one.", "The crystal's relaxation moved far from the starting structure.", "No moments survive from a start with parallel spins."]}, "run_times": {"relaxation_and_ground_state": ["The learned potential PET-MAD, first guess at the structure, which DFT may not use (8 atoms): 18 s on 4 vCPUs (Intel Xeon).", "Our DFT code, r²SCAN single point, 5 runs (8 atoms): from 10 s (240 k-points, light settings) to 25 s (576 k-points) on 4 vCPUs, summing to 77 s.", "Our DFT code, r²SCAN relaxation, 2 runs (8 atoms): 8 s (240 k-points, 5 steps) and 16 s (576 k-points, 4 steps) on 16 vCPUs (AMD EPYC).", "Our DFT code, r²SCAN relaxation, 2 runs (8 atoms): 15 s (120 k-points, 4 steps) and 33 s (96 k-points, 11 steps) on 4 vCPUs (AMD EPYC).", "Our DFT code, r²SCAN single point with band energies (8 atoms, 240 k-points, bands at 242 k-points): 13 s on 16 vCPUs (AMD EPYC).", "Our DFT code, r²SCAN single point with density of states (8 atoms, 108 k-points, 864-point k-mesh for the density of states): 21 s on 4 vCPUs (AMD EPYC).", "Our DFT code, r²SCAN+SOC single point with density of states (8 atoms, 108 k-points, 864-point k-mesh for the density of states): 24 s on 16 vCPUs (AMD EPYC).", "Together these used 27 vCPU-minutes."]}}